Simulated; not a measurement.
{"formula": "BaPtBi2", "space_group": "Cmcm", "property": "electric field gradients and quadrupole couplings", "method": {"name": "r²SCAN+rVV10", "program": "dft", "known_error": "These runs use's own PAW data, which differ from the ground state's."}, "notes": ["Spin–orbit coupling is left out, which can move the gradients at and beside Pt and Bi. In our tests it moved some heavy elements' by next to nothing, and Bi's in Bi₂Se₃ by over half.", "We haven't compared a gradient at Pt with measurement, so the known error doesn't cover it."], "caution": "Some of these results are doubtful; see the notes after them.", "structure": {"cell": {"a": 4.996, "b": 19.013, "c": 5.145}, "sites": [["Ba", "4c", 0, 0.1073, 0.25], ["Pt", "4c", 0, 0.3115, 0.25], ["Bi", "4c", 0, 0.455, 0.25], ["Bi", "4c", 0, 0.7477, 0.25]], "relaxed_in": "r²SCAN+rVV10", "starting_structure": "a calculated one from the Alexandria database"}, "values": {"sites": {"Ba": {"Vzz_1e21_V_per_m2": -0.43, "asymmetry": 0.9, "isotope": "137Ba", "quadrupole_coupling_size_MHz": 2.47, "highest_NQR_line_MHz": 1.39}, "Pt": {"Vzz_1e21_V_per_m2": -2.82, "asymmetry": 0.58}, "Bi1": {"Vzz_1e21_V_per_m2": -61.2, "asymmetry": 0.87, "Vzz_axis": "along a", "isotope": "209Bi", "quadrupole_coupling_size_MHz": 625, "highest_NQR_line_MHz": 97.4}, "Bi2": {"Vzz_1e21_V_per_m2": -30.8, "asymmetry": 0.21, "Vzz_axis": "along b", "isotope": "209Bi", "quadrupole_coupling_size_MHz": 314, "highest_NQR_line_MHz": 52.1}}}, "ground_state": {"method": "r²SCAN+rVV10", "program": "dft", "energy_above_hull_meV_per_atom": 0, "magnetic_order": "none"}, "notes_on_the_results": {"notes": ["The gradients are for atoms at rest. Vzz is the tensor's principal value of largest size. A coupling is the size of eQVzz/h, for the isotope's tabulated quadrupole moment Q (Stone, IAEA, INDC(NDS)-0833, 2021, and for Bi arXiv:2503.19488). A site's number counts its element's sites in the structure's order.", "By Löwdin's projections in the DFT code, Bi1's p orbital along the axis of Vzz holds 1.35 electrons, and the two across it 1.03 each on average; Bi2's p orbital along the axis of Vzz holds 1.20 electrons, and the two across it 1.03 each on average. These counts move charge from anions to cations, so they compare only between sites with like neighbours, and to about 0.03 electron. In our tests such counts followed large changes of a gradient, but not always those of about 10%.", "The gradient at Pt is what is left of large parts that cancel.", "At Ba and Pt, a coarser mesh of k-points may change the gradient by up to a quarter, or by 0.04 × 10²¹ V/m² where it is small.", "Where the asymmetry is near 1, Vzz's sign and axis say little."]}, "run_times": {"this_property": ["r²SCAN+rVV10 single point with electric field gradients (8 atoms, 1,728 k-points): 92 s on 4 vCPUs (Intel Xeon).", "r²SCAN+rVV10 single point with electric field gradients on a coarser k-mesh as a check (8 atoms, 800 k-points): 88 s on 4 vCPUs (Intel Xeon).", "r²SCAN+rVV10 single point (8 atoms, 384 k-points): 16 s on 16 vCPUs (AMD EPYC).", "Together these used 16 vCPU-minutes."]}}